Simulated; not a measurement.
{"formula": "Y2AgZn3", "space_group": "Fmmm", "property": "optical response and colour of a metal", "method": {"name": "r²SCAN", "program": "dft", "known_error": "In our tests on 21 metals, its reflectance near 633 nm missed the measured one by 4 percentage points in the median, but by 19 to 28 in copper, TiN and AuAl₂, and in an earlier test by 38 in VN."}, "notes": ["The spectrum is that of independent particles, without local fields or spin–orbit coupling. The free electrons' damping isn't calculated, but taken as 0.1 eV. The transitions between bands are smeared by 0.1 eV, and their lifetimes, which would smooth peaks and dips, are left out.", "A reflectance is a flat surface's at normal incidence, and the colour is that of its mirror reflection in daylight. They and ε are means over polarisations. The film is free-standing and has that mean ε, and the sunlight is AM1.5G. The sphere is far smaller than the wavelength, and a value for a range is a mean over photon energy. The dip is the lowest clear local minimum from 390 to 750 nm, and its place is only rough.", "The lowest plasmon is taken as the first energy at which ε₁ rises through zero with an ε₂ under 2, or under 5 if that zero is sharp. The strongest peak of energy loss can lie far higher. Over 8 eV ε₁ often grazes zero, so the plasmon can be many eV wide, and another zero could have counted. Its energy hasn't been tested against measurement."], "values": {"unscreened_plasma_energy_of_free_electrons_eV": 4.64, "least_unscreened_plasma_energy_over_polarisations_eV": 4.19, "polarisation_of_plasmon_and_onset": "along a", "lowest_plasmon_eV": 12.7, "interband_onset_eV": null, "reflectance_percent": {"450 nm": 36, "550 nm": 61, "633 nm": 69, "650 nm": 69}, "permittivity_at_633_nm": {"ε1": -9.4, "ε2": 10}, "dip_in_reflectance": {"wavelength_nm": 410, "reflectance_percent": 30}, "interband_ε2": {"0.5 eV": 69, "0.75 eV": 49, "1 eV": 24, "1.25 eV": 17, "1.5 eV": 16, "2 eV": 9.3, "3 eV": 5.1, "5 eV": 7.2}, "plasmonic_quality_−ε1/ε2_at_633_nm": 0.94, "colour_CIELAB": {"L*": 82, "a*": -1, "b*": 24, "C*": 24}, "sunlight_absorbed_by_an_opaque_piece_percent": 34, "daylight_through_a_10_nm_film_percent": 46, "width_of_hyperbolic_range_eV": 0.0, "absorption_of_a_small_sphere_in_water_um2_per_um3": {"400 to 700 nm": 33, "700 to 1350 nm": 5.1}, "mean_interband_ε2_from_800_to_2500_nm": 32}, "structure": {"cell": {"a": 7.04, "b": 8.954, "c": 15.604}, "sites": [["Y", "8f", 0.25, 0.25, 0.25], ["Y", "8g", 0.2472, 0, 0], ["Ag", "8i", 0, 0, 0.1672], ["Zn", "8i", 0, 0, 0.3368], ["Zn", "16m", 0, 0.2452, 0.4185]], "relaxed_in": "r²SCAN", "starting_structure": "a calculated one from the Alexandria database"}, "ground_state": {"method": "r²SCAN", "program": "dft", "energy_above_hull_meV_per_atom": 27, "magnetic_order": "none"}, "notes_on_the_results": {"notes": ["The free electrons' plasma energy is 4.64 eV (5.2 along a, 4.4 along b and 4.2 along c). The plasmon is given for light polarised along a, where the crystal conducts best. That polarisation's ε₁ first rises through zero at 3.90 eV, but with an ε₂ of 5.0 that is too damped to count as a plasmon. The lowest zero that is sharp, or has little loss, is the plasmon at 12.70 eV.", "Up to 8 eV, the mean ε₂ of the transitions between bands has a local peak of 11 at 4.2 eV. For light polarised along a, the ε₂ of the transitions between bands is already over 1 at 0.3 eV, the lowest energy that is looked at, so no onset is given. A clear window, in which it stays under 1 just above the plasmon, is looked for only where the plasmon lies under 5 eV.", "At 633 nm, depending on the polarisation, it reflects 65% along a, 71% along b and 69% along c, a contrast of 6 points.", "Between 0.5 and 5 eV, a small sphere of it in water absorbs with its most prominent peak at 2.55 eV, where its cross-section for each volume is 48 μm² per μm³ and ε is −2.2 + 4.1i for the polarisation that absorbs most. By 5 eV that cross-section has risen further, to 67. The sphere's plasmon needs ε₁ near −3.5 and a small ε₂.", "From 2.74 eV to 3.90 eV, ε₁ is negative for one polarisation and positive for another, and that is the widest of several such stretches. But to count as hyperbolic it has to be larger in size than ε₂ in both, and no such range is 0.05 eV wide. Within that stretch it comes nearest at 3.28 eV, where ε is −3.2 + 6.4i along a, 3.6 + 5.0i along b and 4.1 + 5.1i along c."]}, "run_times": {"this_property": ["r²SCAN single point with independent-particle optics (12 atoms, 256 k-points, 170 bands, k·p interpolation between the k-points): 3.0 min on 4 vCPUs (AMD EPYC)."]}}